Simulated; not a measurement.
{"title": "A matched pair for the selective deposition of Co: Co(iPr-amd)₂, with SiMe₃(NMe₂) as the inhibitor, on Cu(111) and on SiOCH", "precursor": "Co(iPr-amd)₂ [bis(N,N'-diisopropylacetamidinato)cobalt]", "inhibitor": "SiMe₃(NMe₂) [(dimethylamino)trimethylsilane]", "co-reactant": "H₂ [hydrogen]", "series": ["Selective deposition: each precursor, after SiMe₃(NMe₂) [(dimethylamino)trimethylsilane], on two surfaces. The first is bare Cu(111), and the second is methylated amorphous SiO₂ (a model of SiOCH), with 2.8 Si–CH₃ and 1.4 OH per nm²"], "method": "Plane-wave PAW DFT, on periodic slabs. Learned potentials quenched any glass and proposed the poses and paths, and r²SCAN+rVV10 refined the lowest, so it gives the structures, bond lengths and charges. The other functionals' energies are single points on those structures, with hybrids only where the slab has a gap. A lower pose or path may exist, and only a few sorts of first reaction were searched. On a layer those were up to three sorts at what is left of the surface, and one attack on the inhibitor.", "known_errors": "Such calculations failed our test of whether they predict a measured selectivity. A kinetic rule, which we fixed beforehand, turned their energies into a call of growth on one surface, on the other, or with no selectivity. It was right for 22 of 50 published cases (44%), where always saying “no selectivity” is right for 25. Of the 25 selective cases it got 6 and had 3 backwards, and it called 9 of the other 25 selective. Where all the functionals agreed it was right for 19 of 38. On 24 further cases it got 11, as does that same guess. This tests the slabs, the energies and that rule together, and says nothing of any one energy's accuracy. The simpler comparisons of rates that are given here weren't tested themselves, and neither they nor the methods' agreement should be read as a forecast of whether or where a film grows. Each surface is one small, ideal patch, which is taken to stay as it is. A rate is that of the most reactive site that was found, however scarce, so a face with few such sites can seem as reactive as one with many. Steps, grain boundaries, dirt, later reactions, the precursor's decomposition in the gas and the growth of nuclei are left out, so a ratio of first steps' rates isn't a film's selectivity. This method's transition states missed our check against measurements: r²SCAN+rVV10 put 18 of 19, mostly of small molecules on silicon and metals, lower against the gas than experiments do, and was off by 0.38 eV on average (76% of their mean size, or 3.7 decades in a rate at 250 °C), and rev-vdW-DF2 by 0.30 eV (59%). A second check judged r²SCAN+rVV10's mean errors by pass marks that we fixed beforehand. Its measurements are mostly of small molecules, and its desorptions mostly of weakly bound ones, near 200 K. The 55 free-energy barriers to desorption from metals were 22% off, mostly too high, which passes, but is no better than guessing one value for all (rev-vdW-DF2 was 30% off, mostly too low, and misses). Without Au and Ag r²SCAN+rVV10's error is 32%, which would miss. The 31 on bare oxides and graphite were 18% off, which passes (rev-vdW-DF2 was 29% off, and misses). The 20 prefactors of desorption were 1.5 decades off, mostly too high, which only just passes, but is no better than guessing one value for all. The 16 free-energy barriers to a first reaction on metals were 26% off, mostly too low, which misses (rev-vdW-DF2 was 26% off, mostly too low, and misses). The 14 free-energy barriers to a layer's decomposition on metals were 51% off, mostly too high, which misses, and is no better than guessing one value for all (rev-vdW-DF2 was 50% off, and misses). The worst was four times too high, in a perfect layer that left its fragments no free site, and 3 more layers gave no value. The 10 chances that a precursor reacts at a collision were 4.2 decades off, too high in 8, which misses, and is no better than guessing one value for all (rev-vdW-DF2 was 4.0 decades off, too high in 8, and misses). About half of those references are our estimates from the dose that saturates a face, whereas the calculation is for its best site. The 12 chances that H₂ or CH₄ reacts at a collision with a metal were 1.6 decades off, too high in 12, which passes (rev-vdW-DF2 was 1.0 decades off, too high in 10, and passes). The 43 full layers' densities were 27% off, which misses. On metals the outcome was right for 42 of 43 molecules that react on heating, and 18 of 27 that leave whole, which misses. Another 5 of its slowest cases hadn't ended. No rate was checked for a precursor of Mo, Ru or Hf, on a native oxide, or for any precursor on a layer. The SiOCH slab may not be in its lowest form. ", "definitions": "Energies are electronic ones, in eV, with no zero-point term. A binding energy, a top and a reaction energy count from the surface and the molecule apart, and are negative where they lie lower. A reaction's top is its highest saddle, or what stands in for one, and its products may lie higher still. Its barrier is that top above the whole molecule's bound state, as it's given. No barrier was searched between that state and the gas or a path's start, so the desorption barrier is taken as the binding's size. A reaction's values are those of the site where its path was followed, and its product may lie lower at another. A table of the fastest reaction's rates takes each method's own fastest at each temperature. But on a layer each reaction's way in from the gas was followed too, and gives the top where it's the harder step. A layer's loss counts from the intact layer, with any co-reactant apart. It's that of one of the better-held molecules, so a weaker one may go sooner, and the last ones later. A method that has no value for it is given r²SCAN+rVV10's in the fates. Those and the uptakes are a freshly dosed layer's, before any co-reactant. A star marks what is bound to the surface, and ·H a molecule or ligand that has taken up a hydrogen.", "rates": {"about": "Rates are by transition-state theory, from each named method's energies on r²SCAN+rVV10's structures, with a value for each temperature. The spread is the range of the methods' logarithms. rev-vdW-DF2 and optB88-vdW are close kin, so their agreement shows little. Gases are ideal, with their translation, rigid rotation, symmetry number and spin. Calculated vibrations are r²SCAN+rVV10's harmonic ones, of the whole molecule and of the surface's light atoms that it engages. A small imaginary one counts as real, and any under 50 cm⁻¹ is raised to that. Estimated vibrations come from a rule of ours, which turns a gas's rigid motions into soft vibrations and is fitted to calculated ones, so their prefactors are only typical ones. On 919 calculated states, most of them outside that fit, it misses the free energy's thermal part by 12% on average (about 13-fold in a rate at 280 °C), and by far more with bulky ligands, so it's shifted to match a like calculated state where there is one. For a bulky precursor that is bonded or reacting on an insulator's layer, that shift instead comes from fits of ours to how tightly its structure is held, made on about 4,000 calculated states. With each face left out in turn, they miss those states' thermal part by 5% on average (about threefold in a rate at 250 °C). They're less sure in the most crowded states, and at a top that is no saddle. Every site is taken to cover 0.2 nm², to match the calculated one, to ignore its neighbours and to trap each molecule that strikes it while it's empty. Desorption follows from that by detailed balance. “At once” marks a constant over kT/h, about 10¹³ s⁻¹, where this theory fails and no spread is given. A reaction's rate is how fast an unreacted site is converted for good, if that were its only reaction. A product can fall back until its by-product leaves, or until a further step uses it up, which is assumed to take a second. Only the time that a site spends unreacted is counted, so a rate can exceed that step's. A layer's group that leaves as a molecule counts as lost only once it's in the gas. An H atom that splits off an arriving molecule on a metal is assumed not to return. The rate includes the wait for a molecule, so it can't exceed the collisions, and methods that all reach that limit may still differ on the barrier. Tunnelling, other conformers and a weakly bound molecule's free gliding are left out, so the spread isn't the whole error. These are single steps on an ideal face, and not rates of growth.", "celsius": [150, 250, 350], "pressures_Pa": {"precursor": 10, "inhibitor": 100, "co-reactant": 100}}, "surfaces": {"Cu(111)": {"is": "bare Cu(111)", "work_function_eV": {"r²SCAN+rVV10": 4.94}}, "SiOCH": {"is": "methylated amorphous SiO₂ (a model of SiOCH), with 2.8 Si–CH₃ and 1.4 OH per nm²", "note": "This is one patch of 1.5 nm² of one glass, whose sites differ from each other and from other patches'. It has strained small rings, and hollows about 5 Å deep. Its methyls are all on top, where a real low-k film also has them inside, and often pores.", "slab's_band_edges_from_the_vacuum_eV": {"r²SCAN+rVV10": {"highest_filled": -7.73, "lowest_empty": -1.43}, "HSE06-D3(BJ)": {"highest_filled": -8.57, "lowest_empty": -1.24}}}}, "precursor_on_the_clean_surfaces": {"Cu(111)": {"cell": "1.48 nm², 108 atoms before the gas, 3×3 k-points and 510 eV", "doubts": ["Some of these results are doubtful; see the notes after them."], "whole_molecule": {"held_by": "2 bonds between its N and the face's Cu and 2 bonds between its Co and the face's Cu", "shortest_distances_Å": {"its N to the face's Cu": 2.09, "its Co to the face's Cu": 2.5}, "its_most_stretched_bond": "Co–N, by 26%", "bader_charge_of_the_bound_molecule_e": -0.23, "binding_energy_eV": {"r²SCAN+rVV10": -2.05, "rev-vdW-DF2": -1.59, "optB88-vdW": -1.91, "spread": "0.46 eV (22%)"}, "vibrations": "calculated", "desorption": {"log10_prefactor_per_second_at_250_C": 23.2, "log10_rate_constant_per_second": {"r²SCAN+rVV10": [-0.9, 3.7, 6.8], "rev-vdW-DF2": [4.6, 8.2, 10.6], "optB88-vdW": [0.7, 5.0, 7.9], "spread": [5.5, 4.5, 3.8]}}}, "fastest_reaction_by_r²SCAN+rVV10_at_250_C": {"equation": "Co(iPr-amd)₂ → C₁₆H₃₃CoN₄* + H*, by C–H scission", "doubts": ["Some of these results are doubtful; see the notes after them."], "sort": "scission of one of its C–H bonds", "lengths_at_its_top_Å": {"C–H, parting": 1.71}, "bader_charge_of_the_gas's_atoms_at_its_end_e": -0.07, "reaction_energy_eV": {"r²SCAN+rVV10": -1.57, "rev-vdW-DF2": -1.16, "optB88-vdW": -1.46, "spread": "0.41 eV (26%)"}, "vibrations": "calculated", "log10_prefactor_per_second_at_250_C": 13.5, "notes_on_the_results": {"doubts": ["By r²SCAN+rVV10 at 250 °C its H could return within a second, so its rate holds only if that H is carried off."]}}, "other_reactions": [{"equation": "Co(iPr-amd)₂ → Co(iPr-amd)* + iPr-amd*", "notes_on_the_results": {"doubts": ["No path was found."]}}], "notes_on_the_results": {"doubts": ["The bound molecule has a bond far longer than in the gas (Co–N, by 26%), so it's only loosely called whole.", "The lowest pose, at -1.96 eV in r²SCAN+rVV10, has one of the molecule's own bonds open. It isn't taken as the bound molecule, as a reaction's path opens such a bond on its way. That can be easy, and a molecule that settles in that pose is held more firmly, and may face higher barriers, than is given.", "No result was reached for scission of its Co–iPr-amd bond, which might be fast."]}}, "SiOCH": {"whole_molecule": {"held_by": "1 hydrogen bond between its N and the face's H", "shortest_distances_Å": {"its N to the face's H": 1.75}, "bader_charge_of_the_bound_molecule_e": 0.07, "binding_energy_eV": {"r²SCAN+rVV10": -1.1, "rev-vdW-DF2": -1.04, "optB88-vdW": -1.45, "HSE06-D3(BJ)": -1.2, "ωB97M-V": -1.18, "spread": "0.41 eV (37%)"}, "vibrations": "calculated", "desorption": {"log10_prefactor_per_second_at_250_C": 20.2, "log10_rate_constant_per_second": {"r²SCAN+rVV10": [8.2, 10.5, 12.1], "rev-vdW-DF2": [8.9, 11.1, 12.6], "optB88-vdW": [4.1, 7.2, 9.2], "HSE06-D3(BJ)": [7.0, 9.5, 11.2], "ωB97M-V": [7.3, 9.8, 11.4], "spread": [4.8, 3.9, 3.4]}}}, "fastest_reaction_by_r²SCAN+rVV10_at_250_C": {"equation": "O–H* + Co(iPr-amd)₂ → O–Co(iPr-amd)* + HiPr-amd", "sort": "exchange of its iPr-amd with the face's O–H", "lengths_at_its_top_Å": {"O–H, parting": 1.08, "H–N, forming": 1.47, "Co–O, forming": 2.4}, "reaction_energy_with_the_by_product_in_the_gas_eV": {"r²SCAN+rVV10": -0.41, "rev-vdW-DF2": -0.45, "optB88-vdW": -0.7, "HSE06-D3(BJ)": -0.5, "ωB97M-V": -0.47, "spread": "0.29 eV (71%)"}, "desorption_barrier_of_the_by_product_eV": {"r²SCAN+rVV10": 1.25, "rev-vdW-DF2": 0.97, "optB88-vdW": 1.3, "HSE06-D3(BJ)": 1.27, "ωB97M-V": 1.36, "spread": "0.39 eV (31%)"}, "vibrations": "calculated", "log10_prefactor_per_second_at_250_C": 11.8}}}, "inhibitor_on_the_clean_surfaces": {"Cu(111)": {"cell": "0.88 nm², 64 atoms before the gas, 4×4 k-points and 510 eV", "whole_molecule": {"held_by": "no bond or hydrogen bond, going by distances", "shortest_distances_Å": {"its N to the face's Cu": 2.36}, "its_most_stretched_bond": "Si–N, by 4%", "bader_charge_of_the_bound_molecule_e": 0.0, "binding_energy_eV": {"r²SCAN+rVV10": -0.93, "rev-vdW-DF2": -0.66, "optB88-vdW": -0.81, "spread": "0.27 eV (29%)"}, "vibrations": "calculated", "desorption": {"log10_prefactor_per_second_at_250_C": 18.0, "log10_rate_constant_per_second": {"r²SCAN+rVV10": [7.8, 9.7, 11.0], "rev-vdW-DF2": [11.0, 12.4, "at once"], "optB88-vdW": [9.2, 10.9, 12.0], "spread": [3.2, 2.7, null]}}}, "fastest_reaction_by_r²SCAN+rVV10_at_250_C": {"equation": "SiMe₃(NMe₂) → C₅H₁₄NSi* + H*, by C–H scission", "doubts": ["Some of these results are doubtful; see the notes after them."], "sort": "scission of one of its C–H bonds", "lengths_at_its_top_Å": {"C–H, parting": 2.1}, "bader_charge_of_the_gas's_atoms_at_its_end_e": -0.26, "reaction_energy_eV": {"r²SCAN+rVV10": -0.37, "rev-vdW-DF2": -0.09, "optB88-vdW": -0.17, "spread": "0.28 eV (76%)"}, "vibrations": "calculated", "log10_prefactor_per_second_at_250_C": 13.2, "notes_on_the_results": {"doubts": ["By r²SCAN+rVV10 at 250 °C its H could return within a second, so its rate holds only if that H is carried off."]}}, "other_reactions": [{"equation": "SiMe₃(NMe₂) → SiMe₃* + NMe₂*", "r²SCAN+rVV10": {"reaction_energy_eV": -0.45}}]}, "SiOCH": {"whole_molecule": {"held_by": "1 hydrogen bond between its N and the face's H", "shortest_distances_Å": {"its N to the face's H": 1.68}, "bader_charge_of_the_bound_molecule_e": 0.08, "binding_energy_eV": {"r²SCAN+rVV10": -0.84, "rev-vdW-DF2": -0.79, "optB88-vdW": -0.98, "HSE06-D3(BJ)": -0.88, "ωB97M-V": -0.82, "spread": "0.19 eV (23%)"}, "vibrations": "calculated", "desorption": {"log10_prefactor_per_second_at_250_C": 18.2, "log10_rate_constant_per_second": {"r²SCAN+rVV10": [9.3, 11.0, 12.2], "rev-vdW-DF2": [9.9, 11.5, 12.6], "optB88-vdW": [7.6, 9.7, 11.0], "HSE06-D3(BJ)": [8.8, 10.6, 11.8], "ωB97M-V": [9.5, 11.2, 12.3], "spread": [2.3, 1.8, 1.6]}}}, "fastest_reaction_by_r²SCAN+rVV10_at_250_C": {"equation": "O–H* + SiMe₃(NMe₂) → O–SiMe₃* + HNMe₂", "sort": "exchange of its NMe₂ with the face's O–H", "lengths_at_its_top_Å": {"O–H, parting": 1.65, "H–N, forming": 1.05, "Si–O, forming": 2.31}, "reaction_energy_with_the_by_product_in_the_gas_eV": {"r²SCAN+rVV10": -1.0, "rev-vdW-DF2": -0.93, "optB88-vdW": -1.06, "HSE06-D3(BJ)": -1.07, "ωB97M-V": -1.02, "spread": "0.14 eV (14%)"}, "desorption_barrier_of_the_by_product_eV": {"r²SCAN+rVV10": 0.41, "rev-vdW-DF2": 0.4, "optB88-vdW": 0.57, "HSE06-D3(BJ)": 0.46, "ωB97M-V": 0.45, "spread": "0.17 eV (41%)"}, "vibrations": "calculated", "log10_prefactor_per_second_at_250_C": 11.9}}}, "inhibitor_layers": {"Cu(111)": {"form": "a layer of SiC₅H₁₄N from SiMe₃(NMe₂), held by C–Cu bonds (SiMe₃(NMe₂) → SiC₅H₁₄N* + ½ H₂)", "height_Å": 6.2, "bonds_to_the_face": {"C–Cu": {"for_each_molecule": 1.5, "mean_Å": 2.17}, "N–Cu": {"for_each_molecule": 0.2, "mean_Å": 2.19}}, "share_of_the_face_hidden_from_above": 0.98, "widest_opening_from_above_Å": 0.5, "widest_opening_with_one_missing_Å": 5.2, "energy_of_adding_the_first_eV": {"r²SCAN+rVV10": -0.1, "rev-vdW-DF2": 0.21, "optB88-vdW": 0.15, "spread": "0.31 eV (310%)"}, "notes_on_the_results": {"doubts": ["By r²SCAN+rVV10 this form wouldn't be taken up in 100 s at 100 Pa and then stay for a second, between 100 and 300 °C, so the layer may not form.", "At 200 °C, with the inhibitor at 100 Pa and what it gives off at 0.1 Pa, this layer's free energy is about 2.2 eV a cell above that of the clean face, by r²SCAN+rVV10 and a lone molecule's thermal terms. So it would fill only with more of the inhibitor, or less of that gas."]}}, "SiOCH": {"form": "a layer of SiC₃H₉ from SiMe₃(NMe₂), held by Si–O bonds, in place of some of the face's H (SiMe₃(NMe₂) + H* → SiC₃H₉* + C₂H₇N)", "doubts": ["Some of these results are doubtful; see the notes after them."], "molecules_in_the_cell": 1, "molecules_per_nm2": 0.7, "height_Å": 3.1, "bonds_to_the_face": {"Si–O": {"for_each_molecule": 1.0, "mean_Å": 1.65}}, "share_of_the_face_hidden_from_above": 0.2, "widest_opening_from_above_Å": 10.4, "face's_protons_left_in_the_cell": {"O–H": 1}, "energy_of_adding_the_first_eV": {"r²SCAN+rVV10": -1.0, "rev-vdW-DF2": -0.94, "optB88-vdW": -1.09, "HSE06-D3(BJ)": -1.1, "ωB97M-V": -1.03, "spread": "0.16 eV (16%)"}, "loss_by_H₂": {"equation": "C₃H₉Si* + H₂ → C₃H₁₀Si + H*", "reaction_energy_with_the_by_product_in_the_gas_eV": {"r²SCAN+rVV10": 1.37, "rev-vdW-DF2": 1.31, "optB88-vdW": 1.5, "HSE06-D3(BJ)": 1.38, "ωB97M-V": 1.38, "spread": "0.19 eV (14%)"}, "vibrations": "calculated", "log10_rate_per_molecule_per_second": {"r²SCAN+rVV10": [-27.3, -21.4, -17.4], "rev-vdW-DF2": [-26.5, -20.7, -16.8], "optB88-vdW": [-27.1, -21.2, -17.2], "HSE06-D3(BJ)": [-27.5, -21.5, -17.5], "ωB97M-V": [-28.8, -22.6, -18.4], "spread": [2.3, 1.9, 1.6]}}, "notes_on_the_results": {"doubts": ["The layer that we call full hides 20% of the face, not counting the face's own groups, and has an opening 10.4 Å wide. One more molecule can be added, and only our criterion on its energy stops the layer there."]}}}, "precursor_on_a_full_layer": {"Cu(111)": "It wasn't calculated, since this layer isn't shown to stay at any of these temperatures, by any of the methods.", "SiOCH": {"whole_molecule": {"held_by": "no bond or hydrogen bond, going by distances", "shortest_distances_Å": {"its H to the face's O": 2.49}, "height_of_its_Co_above_the_undisturbed_layer's_highest_heavy_atom_Å": 1.0, "bader_charge_of_the_bound_molecule_e": 0.01, "binding_energy_eV": {"r²SCAN+rVV10": -0.83, "rev-vdW-DF2": -0.74, "optB88-vdW": -1.22, "HSE06-D3(BJ)": -0.95, "ωB97M-V": -0.99, "spread": "0.48 eV (58%)"}, "vibrations": "estimated", "desorption": {"log10_rate_constant_per_second": {"r²SCAN+rVV10": [11.4, "at once", "at once"], "rev-vdW-DF2": [12.5, "at once", "at once"], "optB88-vdW": [6.7, 9.3, 11.0], "HSE06-D3(BJ)": [9.9, 11.9, "at once"], "ωB97M-V": [9.5, 11.5, 12.9], "spread": [5.8, null, null]}}}, "other_reactions": [{"equation": "O–[C₃H₉Si]* + Co(iPr-amd)₂ → O–Co(iPr-amd)* + [C₃H₉Si]iPr-amd, where the inhibitor's group is in square brackets", "r²SCAN+rVV10": {"reaction_energy_with_the_by_product_in_the_gas_eV": 1.27}}]}}, "precursor_on_a_layer_with_one_molecule_missing": {"Cu(111)": "It wasn't calculated, since this layer isn't shown to stay at any of these temperatures, by any of the methods.", "SiOCH": "The cell holds one molecule, so this is the clean surface."}, "comparison": {"about": "These are calculated steps on ideal slabs, and no forecast of whether or where a film grows, even where the methods agree. A rule that we built on such steps called 22 of 50 published cases of selective deposition rightly (44%), where always saying “no selectivity” gets 25. What follows comes from the same states as the rates above. The precursor's uptake is how often an empty site gains it for at least a second. Where the bound molecule stays that long, every collision is assumed to count, less any that a calculated saddle before that state turns back. Otherwise it's the collisions times the chance of its likeliest reaction that leaves its central atom there. It has a range where a product can fall back or carry that atom off, or where the whole molecule, if it ignored its neighbours, would fill most sites but leaves within a second, as the further step that uses that state up takes a second or no time. Where r²SCAN+rVV10 has a by-product leave within that second, its calculated exit is the further step, and gives no range. By our own criterion the inhibitor stays where a lone molecule takes the layer's form within 100 s at 100 Pa, and then can't return to the gas within a second. A form that loses an H to a metal, or an acidic one to a bare metallic nitride's N or a metal's adsorbed O (whose hop to the metal is assumed), stays instead unless it's over 0.2 eV uphill in free energy, with that H adsorbed or gone as H₂ at 0.1 Pa, and always where we lack the H's energy. The layer is then taken to be complete, unless heat removes one of its molecules, or takes one over the top of a scission on a metal (other than a β hydrogen's), within a second, which may only thin it, and the precursor then has no rate. Nor has it where a form that wouldn't last crosses such a top, or loses one of two fragments other than H, sooner than it returns to the gas. Otherwise, where no form stays the surface is taken to be clean, though a few molecules may still break there, and where only another form does, whose layer wasn't calculated, the precursor has no rate. A layer is full by our own cut-off on what a further molecule gains, and a missing molecule's site is as it was before the inhibitor came. Further bonds, cross-links and reactions of a molecule's leftover ligands are left out, and only a few sorts of loss were searched. A form that has given off a by-product is assumed not to return, though on a hydroxylated oxide it might, by taking a neighbouring OH's proton.", "the_inhibitor's_fate": {"Cu(111)": {"r²SCAN+rVV10": ["doesn't stay", "doesn't stay", "doesn't stay"], "rev-vdW-DF2": ["doesn't stay", "doesn't stay", "doesn't stay"], "optB88-vdW": ["doesn't stay", "doesn't stay", "doesn't stay"]}, "SiOCH": {"note": "These leave out its decomposition, which has no calculated rate.", "r²SCAN+rVV10": ["stays", "stays", "stays"], "rev-vdW-DF2": ["stays", "stays", "stays"], "optB88-vdW": ["stays", "stays", "stays"], "HSE06-D3(BJ)": ["stays", "stays", "stays"], "ωB97M-V": ["stays", "stays", "stays"]}}, "log10_of_the_precursor's_uptake_on_Cu(111)_over_that_on_SiOCH": {"without the inhibitor": {"r²SCAN+rVV10": [0.0, 0.4, 1.4], "rev-vdW-DF2": [-0.1, -0.4, -0.5], "optB88-vdW": [0.0, -0.1, -1.1], "spread": [0.1, 0.8, 2.5]}}, "at_250_C": {"the inhibitor": "By r²SCAN+rVV10, on Cu(111) the inhibitor doesn't stay, and on SiOCH it stays. On SiOCH one more molecule would still lower the free energy, by about 0.4 eV, so a real layer may be denser, and may block better. On SiOCH the layer that we call full hides only 20% of the face, not counting any groups of the face's own. On SiOCH no rate is given for the layer's loss by heat.", "without the inhibitor": "By r²SCAN+rVV10, on Cu(111) the precursor is taken up by reacting (Co(iPr-amd)₂ → C₁₆H₃₃CoN₄* + H*, by C–H scission), at about 10^4 s⁻¹. On Cu(111) that holds only if the H that it loses doesn't return. On SiOCH the precursor is taken up by reacting (O–H* + Co(iPr-amd)₂ → O–Co(iPr-amd)* + HiPr-amd), at about 10^4 s⁻¹. Its calculated uptake is within tenfold on the two by all 3 methods. It's over 1 s⁻¹ on both by all 3 methods."}}, "run_times": {"about": "Measured hours of all the calculations that this pair draws on, most of which other records share. A card is a GPU.", "programs": ["dft", "dft", "PET-MAD-S 1.6.0", "dft-python", "simple-dftd3 1.7"], "r²SCAN+rVV10": {"core_hours": 6872.65}, "rev-vdW-DF2": {"core_hours": 150.47}, "optB88-vdW": {"core_hours": 160.03}, "HSE06-D3(BJ)": {"core_hours": 87.04, "card_hours": 0.09}, "ωB97M-V": {"core_hours": 354.49, "card_hours": 0.18}, "searches, and other runs": {"core_hours": 536.24, "card_hours": 0.14}}}